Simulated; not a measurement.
{"formula": "Ti2O3", "space_group": "R-3c", "property": "relaxed structure and ground state", "method": {"name": "BEEF-vdW", "program": "VASP 6.6.1", "in_general": "The crystal is relaxed with density functional theory in VASP, a plane-wave PAW code, using BEEF-vdW, a nonlocal van der Waals functional that was trained on molecules, solids and surfaces, with spin. DFT starts from a learned potential's guess (PET-MAD or PET-OMat) where that lies near the starting structure, and from the starting structure too where the guess goes far. A few collinear magnetic orders are tried wherever a moment survives, and the relaxation keeps the starting symmetry unless such an order lowers it. All this is at 0 K, for perfectly ordered crystals, without zero-point energy, spin–orbit coupling or a Hubbard U. VASP gives the energies, forces and stresses, and our own optimiser moves the atoms and the cell, with the stress corrected for the finite cutoff."}, "values": {"volume_Å3_per_atom": 10.61, "density_g_per_cm3": 4.5, "formation_energy_eV_per_atom": -2.883, "band_gap_eV": 0.0, "magnetic_order": "none"}, "structure": {"cell": {"a": 5.128, "c": 13.977}, "sites": [["Ti", "12c", 0, 0, 0.1549], ["O", "18e", 0.3133, 0, 0.25]], "relaxed_in": "BEEF-vdW", "starting_structure": "a measured one from the Crystallography Open Database", "before_relaxation": {"space_group": "R-3c", "cell": {"a": 5.149, "c": 13.642}, "sites": [["Ti", "12c", 0, 0, 0.155], ["O", "18e", 0.317, 0, 0.25]]}}, "measured": ["Measured at an unlisted temperature: a = 5.149 Å and c = 13.642 Å (Zeitschrift für Kristallographie 117, 235, 1962; COD 9008082). The relaxed volume is 1.6% larger. In the measured cell, the relaxed fractional coordinates put every atom within 0.02 Å of its measured place."], "notes_on_the_results": {"notes": ["Relaxed Ti₂O₃: space group R-3c, 10 atoms in the primitive cell, 10.61 Å³ per atom, 4.50 g/cm³", "Neighbours: Ti has 6 O (3 at 2.03 and 3 at 2.09 Å) [TiO₆ octahedron, angles 84 to 98°]. O has 4 Ti (2 at 2.03 and 2 at 2.09 Å). The shortest Ti–Ti distance is 2.66 Å.", "Formation energy: −2.883 eV per atom, from hcp Ti (space group P6_3/mmc) and O₂ molecules.", "Magnetism: no moments. No lower state came from starting with parallel or opposed spins.", "Band gap (BEEF-vdW): none, so it is a metal. The density of states at the Fermi level, averaged over about 0.1 eV, is 0.37 per eV per atom."]}, "run_times": {"this_calculation": ["VASP, BEEF-vdW single point, 8 runs (10 atoms): from 30 s (128 k-points, light settings) to 98 s (448 k-points) on 16 vCPUs, summing to 7.7 min.", "VASP, BEEF-vdW single point, 2 runs (20 atoms, 64 k-points, spin-polarised, light settings): 2.0 to 2.6 min each on 32 vCPUs.", "The learned potential PET-OMat, finite-difference Hessian to precondition DFT's relaxation (10 atoms): 12 s on 4 vCPUs (AMD EPYC).", "VASP, BEEF-vdW relaxation (10 atoms, 6×6×6 k-mesh, 4 steps): 3.3 min on 16 vCPUs (Intel Xeon).", "VASP, BEEF-vdW single point with band energies (10 atoms, 432 k-points, bands at 116 k-points): 2.0 min on 16 vCPUs (Intel Xeon).", "Together these used 5.9 vCPU-hours."]}}